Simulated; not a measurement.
{"material": "amorphous SiO₂/largely crystalline HfO₂ with an oxide layer of 75% Li and 25% Ca", "family": "dipole layers between amorphous silica and largely crystalline hafnia", "design": {"dopant": "Li", "codopant": "Ca", "share": 25}, "added_cations_1e14_per_cm2": {"Ca": 1.81, "Li": 5.44}, "method": "Learned potentials made this structure. NEP89 quenched the two films, and PET-MAD relaxed them, and then, with every mass set to 25 u, melted the middle of the stack at 5000 K, held it at 3200 K for 4.5 ps, cooled it to 1400 K in 9 ps and then to 100 K, and relaxed it. r²SCAN at 500 eV (PAW, Γ point, dipole correction) then relaxed it for up to 12 steps, towards 0.12 eV/Å. Atoms tagged 0 stayed where the potentials put them, and those tagged 2 moved as one body. The undoped stacks' and crystalline oxides' values were calculated beforehand in the DFT code, with the same PAW files. A threshold shift is the vacuum step of a blank, which is the same stack with a layer of HfO₂, less this stack's.", "check_against_measurements": "This method missed its check: for six elements, differences between mean shifts were 0.32 V off, where 0.25 was allowed and predicting no change gives 0.44. That supports a large change's direction, and not its size. The other quantities are unchecked. No measured shift was compared for Ca. No measured shift was compared for Li.", "limits": "There is no silicon channel, gate metal or fixed charge, and the layer was put at the interface by hand. The potentials have no explicit long-range electrostatics. PET-MAD's energies favour large dipoles more than r²SCAN's do, so it probably exaggerates differences between layers. The slab's free faces can set its gap. The melt's height is fixed by an assumed volume for each oxide, which the added thickness mostly repeats.", "note": "This is one small glass. Its step scatters from glass to glass by 0.6 to 1.2 V, depending on the layer, so only the mean of many is a prediction. A state's shares are as the DFT code divides it among the atoms, and another division would give other shares.", "zero_of_the_shifts": "The blank only adds HfO₂ to HfO₂, which should shift nothing, yet its vacuum step lies 0.26 ± 0.05 V from that of the stack with no layer, for an unknown cause. So the zero of these shifts is unsure by about that much, and those from the blank were mostly more negative than the measured ones.", "threshold_shift_of_all_cells_V": {"mean": -0.872, "standard_error": 0.086, "cells": 127, "mean_from_the_stack_with_no_layer": -0.613}, "r2SCAN": {"vacuum_step_hafnia_less_silica_eV": 0.581, "slab_gap_eV": 3.238, "highest_filled_state_shares": {"Si": 0.0, "O": 0.94, "Hf": 0.06, "Li": 0.0, "Ca": 0.0}, "lowest_empty_state_shares": {"Si": 0.19, "O": 0.63, "Hf": 0.08, "Li": 0.07, "Ca": 0.04}, "threshold_shift_V": -2.446, "largest_force_left_eV_per_angstrom": 0.497, "dopants": {"Ca": {"effective_coordination_number": 4.39, "oxygen_bond_angstrom": 2.336, "share_of_its_oxygens_on_Si": 0.73, "share_of_its_oxygens_on_Hf": 0.27}, "Li": {"effective_coordination_number": 3.3, "oxygen_bond_angstrom": 1.939, "share_of_its_oxygens_on_Si": 0.74, "share_of_its_oxygens_on_Hf": 0.53}}, "Si_O_Si_bridges": 40, "oxygens_on_one_Si": 16, "O_O_bonds": 0}, "structure_from_the_learned_potentials": {"cell_angstrom": [10.5, 10.5, 28.0], "elements": "Si O O O O Si O Si O O O O O O O O Si O O O O Si Si O Si Si Si Si O O O O O O O O O Si O O O Si Si O O O Si O Si Si Si Si O O Si O O O O O O O Si Si O O Si Si O Si O O O O O O O Hf O O O O O O Hf Hf Hf Hf Hf Hf Hf O O Hf Hf Hf Hf Hf Hf Hf Hf Hf Hf O O O O O Hf O O O Hf O O Hf O O O O O O O O O O O O O Hf O O Hf O O O O O Hf O O O O O Li O Ca Li Li O Li O O O Li Ca Li", "tags": "0000011001100101111111111000100010000001101111100111010010010100111111102211121211121211122221211111122122122111212211122212221222112222111221121111111111111", "positions_angstrom": [[9.438, 1.567, 7.499], [3.667, 6.087, 7.659], [10.252, 8.343, 5.879], [7.912, 2.169, 7.652], [0.241, 3.894, 8.78], [4.732, 6.909, 12.607], [1.672, 7.959, 15.248], [0.986, 3.529, 7.407], [6.335, 0.138, 7.414], [0.184, 3.956, 13.649], [5.728, 0.302, 11.64], [3.45, 8.221, 9.182], [4.907, 9.695, 5.522], [1.757, 2.098, 10.873], [9.073, 8.654, 8.378], [0.894, 6.189, 12.515], [2.152, 5.876, 11.48], [9.367, 7.572, 15.203], [1.483, 5.98, 9.991], [7.026, 2.498, 11.86], [5.324, 8.408, 12.46], [6.599, 6.152, 10.426], [0.168, 8.544, 15.185], [3.329, 6.924, 11.74], [0.064, 5.252, 9.7], [6.342, 1.71, 7.769], [2.511, 9.424, 8.592], [1.383, 8.343, 6.082], [0.06, 9.355, 16.637], [2.467, 2.821, 7.529], [5.47, 8.047, 7.462], [5.261, 2.635, 6.953], [10.338, 9.292, 13.701], [9.355, 0.16, 6.718], [1.267, 4.969, 6.733], [10.402, 2.577, 6.643], [9.43, 6.233, 9.119], [3.481, 10.419, 5.934], [10.253, 1.352, 8.893], [1.741, 10.269, 9.727], [7.327, 4.77, 10.232], [2.72, 5.62, 6.412], [6.606, 9.837, 15.574], [10.08, 4.476, 11.088], [6.254, 1.816, 9.419], [5.287, 6.331, 9.523], [2.982, 2.82, 11.742], [7.583, 8.795, 6.133], [6.082, 9.27, 6.598], [5.822, 1.803, 11.022], [5.516, 9.902, 12.973], [9.03, 7.726, 9.721], [2.229, 6.995, 5.648], [10.295, 0.563, 11.515], [9.071, 9.065, 6.79], [2.196, 9.582, 5.363], [4.365, 2.48, 10.974], [1.453, 8.596, 7.688], [3.56, 4.339, 5.746], [7.48, 7.497, 10.23], [3.37, 10.364, 7.574], [9.956, 8.202, 10.876], [4.518, 7.212, 8.471], [3.714, 2.834, 6.432], [1.599, 0.526, 13.468], [8.676, 5.585, 13.01], [0.049, 0.342, 13.163], [10.132, 5.094, 12.653], [2.702, 4.393, 11.634], [0.772, 0.952, 10.247], [1.829, 0.748, 18.475], [3.457, 1.497, 5.503], [0.207, 9.858, 20.61], [3.712, 2.084, 20.818], [2.02, 5.954, 18.725], [0.171, 6.624, 17.258], [5.542, 8.635, 15.622], [7.21, 0.612, 22.199], [5.453, 3.347, 19.002], [7.206, 9.858, 20.612], [3.295, 2.582, 13.315], [8.79, 6.004, 18.654], [3.748, 6.314, 16.87], [5.458, 7.018, 22.63], [0.092, 4.851, 18.515], [3.71, 0.61, 22.198], [7.23, 4.712, 18.47], [7.354, 10.252, 18.586], [0.153, 10.196, 18.527], [1.958, 8.449, 21.095], [8.959, 3.202, 21.114], [8.957, 4.576, 22.584], [1.96, 1.762, 22.634], [10.325, 2.855, 15.208], [5.459, 8.448, 21.094], [3.001, 1.205, 14.697], [2.017, 7.429, 17.356], [5.432, 2.241, 17.244], [8.822, 7.451, 17.225], [3.649, 4.758, 18.504], [5.346, 7.514, 17.429], [7.208, 5.868, 22.209], [3.708, 5.869, 22.208], [5.682, 8.704, 18.951], [8.958, 7.017, 22.63], [5.457, 9.823, 22.561], [8.993, 0.802, 18.444], [1.956, 4.576, 22.583], [5.46, 3.2, 21.115], [4.303, 10.385, 13.896], [6.911, 10.021, 13.912], [5.51, 0.719, 18.631], [0.208, 5.868, 22.208], [5.445, 5.87, 18.705], [3.707, 4.608, 20.629], [0.21, 0.612, 22.198], [8.933, 8.724, 18.91], [6.798, 3.667, 16.736], [3.783, 1.014, 16.647], [0.208, 4.61, 20.628], [5.458, 4.577, 22.583], [7.209, 4.61, 20.628], [1.773, 8.715, 18.945], [0.209, 2.087, 20.819], [8.962, 9.821, 22.562], [1.957, 7.018, 22.628], [3.613, 8.794, 17.226], [3.709, 7.332, 20.813], [0.208, 7.331, 20.811], [8.959, 8.447, 21.095], [7.647, 9.261, 16.747], [8.918, 3.571, 19.054], [1.961, 3.201, 21.114], [8.96, 1.76, 22.636], [7.208, 7.331, 20.812], [7.211, 2.086, 20.82], [10.22, 3.97, 16.748], [4.464, 6.463, 14.09], [3.59, 10.307, 18.46], [5.462, 1.761, 22.637], [1.96, 9.823, 22.563], [1.945, 3.508, 18.938], [1.445, 2.024, 15.716], [3.704, 9.857, 20.61], [2.156, 2.315, 17.475], [7.041, 6.486, 16.795], [8.424, 2.999, 10.079], [7.709, 1.29, 13.33], [7.256, 4.526, 12.202], [9.517, 1.305, 13.98], [0.482, 8.097, 12.256], [3.993, 3.629, 16.799], [6.493, 0.868, 16.08], [5.933, 5.999, 11.951], [3.722, 8.124, 14.972], [5.284, 5.041, 15.538], [8.406, 7.27, 13.653]]}, "structure_after_r2SCAN": {"cell_angstrom": [10.5, 10.5, 28.0], "elements": "Si O O O O Si O Si O O O O O O O O Si O O O O Si Si O Si Si Si Si O O O O O O O O O Si O O O Si Si O O O Si O Si Si Si Si O O Si O O O O O O O Si Si O O Si Si O Si O O O O O O O Hf O O O O O O Hf Hf Hf Hf Hf Hf Hf O O Hf Hf Hf Hf Hf Hf Hf Hf Hf Hf O O O O O Hf O O O Hf O O Hf O O O O O O O O O O O O O Hf O O Hf O O O O O Hf O O O O O Li O Ca Li Li O Li O O O Li Ca Li", "tags": "0000011001100101111111111000100010000001101111100111010010010100111111102211121211121211122221211111122122122111212211122212221222112222111221121111111111111", "positions_angstrom": [[9.438, 1.567, 7.499], [3.667, 6.087, 7.659], [10.252, 8.343, 5.879], [7.912, 2.169, 7.652], [0.241, 3.894, 8.78], [4.625, 6.951, 12.515], [0.69, 7.888, 14.736], [0.986, 3.529, 7.407], [6.335, 0.138, 7.414], [0.398, 3.905, 13.544], [5.198, 0.326, 11.399], [3.45, 8.221, 9.182], [4.907, 9.695, 5.522], [1.559, 2.089, 10.908], [9.073, 8.654, 8.378], [0.771, 6.192, 12.43], [2.055, 5.9, 11.432], [8.402, 7.627, 14.87], [1.463, 5.921, 9.926], [6.673, 2.452, 11.861], [5.247, 8.413, 12.276], [6.636, 6.137, 10.463], [-0.778, 8.547, 14.846], [3.276, 6.911, 11.578], [0.026, 5.22, 9.683], [6.342, 1.71, 7.769], [2.511, 9.424, 8.592], [1.383, 8.343, 6.082], [-0.728, 9.25, 16.346], [2.467, 2.821, 7.529], [5.47, 8.047, 7.462], [5.261, 2.635, 6.953], [9.434, 9.426, 13.457], [9.355, 0.16, 6.718], [1.267, 4.969, 6.733], [10.402, 2.577, 6.643], [9.43, 6.233, 9.119], [3.481, 10.419, 5.934], [10.253, 1.352, 8.893], [1.725, 10.284, 9.721], [7.305, 4.713, 10.322], [2.72, 5.62, 6.412], [5.93, 9.938, 15.4], [10.04, 4.429, 11.05], [6.155, 1.84, 9.389], [5.357, 6.366, 9.51], [2.785, 2.834, 11.706], [7.583, 8.795, 6.133], [6.082, 9.27, 6.598], [5.526, 1.832, 10.914], [4.978, 9.926, 12.733], [9.09, 7.734, 9.735], [2.229, 6.995, 5.648], [9.88, 0.638, 11.228], [9.071, 9.065, 6.79], [2.196, 9.582, 5.363], [4.135, 2.632, 10.828], [1.453, 8.596, 7.688], [3.56, 4.339, 5.746], [7.566, 7.461, 10.323], [3.37, 10.364, 7.574], [10.084, 8.238, 10.816], [4.518, 7.212, 8.471], [3.714, 2.834, 6.432], [1.006, 0.347, 13.141], [8.637, 5.134, 13.113], [-0.564, 0.352, 12.871], [10.141, 4.977, 12.622], [2.577, 4.422, 11.763], [0.664, 0.906, 10.22], [1.102, 0.672, 18.092], [3.457, 1.497, 5.503], [-0.731, 9.848, 20.235], [2.773, 2.074, 20.444], [1.082, 5.958, 18.354], [-0.761, 6.493, 16.81], [4.826, 8.799, 15.418], [6.272, 0.602, 21.824], [4.558, 3.382, 18.657], [6.268, 9.848, 20.237], [3.092, 2.46, 13.272], [7.91, 6.016, 18.383], [2.76, 6.136, 16.43], [4.52, 7.009, 22.255], [-0.852, 4.807, 18.164], [2.771, 0.601, 21.823], [6.278, 4.786, 18.086], [6.573, 10.353, 18.221], [-0.612, 10.204, 18.202], [1.02, 8.44, 20.72], [8.02, 3.193, 20.74], [8.018, 4.567, 22.209], [1.021, 1.752, 22.259], [9.871, 2.86, 14.846], [4.52, 8.439, 20.72], [2.383, 0.98, 14.43], [1.061, 7.368, 16.931], [4.529, 2.234, 17.005], [7.967, 7.456, 16.956], [2.664, 4.724, 18.162], [4.386, 7.379, 16.988], [6.269, 5.859, 21.834], [2.769, 5.859, 21.834], [4.572, 8.666, 18.496], [8.019, 7.008, 22.255], [4.518, 9.813, 22.187], [8.233, 0.827, 18.151], [1.018, 4.567, 22.208], [4.521, 3.191, 20.74], [3.536, 10.096, 13.431], [6.191, 10.332, 13.797], [4.628, 0.716, 18.4], [-0.73, 5.858, 21.833], [4.455, 5.873, 18.351], [2.768, 4.599, 20.254], [-0.729, 0.602, 21.823], [8.041, 8.752, 18.588], [5.645, 3.781, 16.309], [3.184, 0.76, 16.236], [-0.731, 4.6, 20.253], [4.52, 4.567, 22.208], [6.27, 4.601, 20.254], [0.895, 8.644, 18.556], [-0.73, 2.077, 20.444], [8.023, 9.812, 22.188], [1.019, 7.008, 22.253], [2.653, 8.672, 16.684], [2.77, 7.322, 20.438], [-0.731, 7.322, 20.436], [8.02, 8.438, 20.72], [7.018, 9.316, 16.432], [7.93, 3.576, 18.624], [1.022, 3.191, 20.74], [8.021, 1.751, 22.262], [6.27, 7.322, 20.437], [6.272, 2.077, 20.445], [9.504, 3.813, 16.416], [4.183, 6.559, 13.97], [2.843, 10.121, 18.078], [4.523, 1.751, 22.262], [1.021, 9.814, 22.188], [0.979, 3.494, 18.61], [0.783, 1.764, 15.399], [2.765, 9.847, 20.235], [1.27, 2.3, 17.206], [6.206, 6.526, 16.575], [8.363, 2.837, 10.294], [7.128, 1.41, 13.375], [7.022, 4.361, 12.246], [8.982, 1.499, 13.538], [0.275, 8.084, 12.468], [2.882, 3.378, 16.575], [5.887, 0.9, 16.108], [5.924, 6.045, 11.998], [3.08, 8.358, 14.652], [3.798, 4.646, 14.979], [7.595, 6.572, 13.672]]}, "run_times": ["melt and quench of 2 cells with the learned potential PET-MAD, 64 runs (157 atoms): 1,968 to 5,883 s each on 4 vCPUs (AMD EPYC, Intel Xeon).", "r²SCAN relaxation, 127 runs (157 atoms): 94 to 970 s each on 16 vCPUs (AMD EPYC, Intel Xeon).", "HSE06 single point, 4 runs (157 atoms): 369 to 795 s each on 16 vCPUs (AMD EPYC, Intel Xeon)."]}